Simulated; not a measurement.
{"formula": "CeNi5Sn", "space_group": "P6_3/mmc", "property": "magnetic ground state among collinear orders", "method": {"name": "r²SCAN", "program": "dft", "known_error": "On compounds of Ce, Yb and the actinides in our tests, it told rightly whether a magnet has a net moment or is an antiferromagnet in 29 of 41, and gave moments to 30 of 43 that have no magnetic order. Its competing phases and elements may have used any of our builds. Put on one zero, their energies agreed within 0.13 meV per atom in nine of ten, but about one magnetic run in fifty ended in another state."}, "notes": ["The moments are spins alone, and a site's is that within a sphere whose radius is about 0.4 of its atom's shortest bond.", "A label such as Ce1 counts that element's sites, in the structure's order.", "The values with spin–orbit coupling rest on a further run, with no atom moved and the spins started along c. All the others leave it out.", "r²SCAN leaves the 4f electron of trivalent Ce at the Fermi level, which can make an insulator a metal. A partly filled 4f shell has several states in r²SCAN, and a calculation can end in one that is up to 0.1 eV per atom above the lowest.", "The moment on Ce is the spin alone, without the orbital moment, which opposes the spin and is usually larger."], "caution": "Some of these results are doubtful; see the notes after them.", "values": {"magnetic_order": "antiferromagnetic", "kind_of_order_is_decided_in_this_method": true, "net_moment_μB_per_formula_unit": 0.0, "site_moments_μB": {"Ce1": [0.45, -0.45], "Ni1": [0.03, -0.03], "Ni2": [0.03, -0.03], "Ni3": [0.04, -0.04], "Ni4": [0.05, -0.05, 0.0]}, "with_spin_orbit": {"sizes_of_spin_moments_μB": {"Ce": {"from": 0.0, "to": 0.38}}}, "without_it_on_the_same_k_points": {"sizes_of_spin_moments_μB": {"Ce": {"from": 0.0, "to": 0.44}}}, "list_of_orders": [{"order": "the ground state's order (spins opposed in 2/3 of the Ce1–Ce1 pairs at 4.84 Å)", "energy_meV_per_magnetic_atom": -6.1}, {"order": "spins opposed in all of the Ni3–Ni4 pairs at 4.42 Å, none of the Ce1–Ce1 pairs at 4.84 Å and half of the Ce1–Ni1 pairs at 4.89 Å (0.3 μB on Ce and 0.2 μB on only 9/10 of the Ni)", "energy_meV_per_magnetic_atom": -3.0}, {"order": "spins opposed in none of the Ce1–Ce1 pairs at 4.84 Å and all of the Ce1–Ni1 pairs at 4.89 Å", "energy_meV_per_magnetic_atom": 0}]}, "structure": {"cell": {"a": 4.844, "c": 19.552}, "sites": [["Ce", "2a", 0, 0, 0], ["Ce", "2c", "1/3", "2/3", 0.25], ["Ni", "2b", 0, 0, 0.25], ["Ni", "2d", "1/3", "2/3", 0.75], ["Ni", "4f", "1/3", "2/3", 0.5431], ["Ni", "12k", 0.1663, 0.3326, 0.6462], ["Sn", "4f", "1/3", "2/3", 0.0878]], "relaxed_in": "r²SCAN", "starting_structure": "a measured one from the Crystallography Open Database"}, "ground_state": {"method": "r²SCAN", "program": "dft", "energy_above_hull_meV_per_atom": 0}, "notes_on_the_results": {"notes": ["By their coarse meshes of k-points, the list's energies can be several meV off.", "Spins are opposed in 2/3 of the Ce1–Ce1 pairs at 4.84 Å. The spins form alternating (100) layers, 4.2 Å apart. DFT often gives a metal weak moments that the real one lacks, so this one's may not be real.", "This is the lowest state found from seven collinear starts. The list's distances and energies, per magnetic atom, are from rougher runs with fewer k-points, on the structure relaxed from parallel spins. With the full k-points, and relaxed only where that promised a gain, this state lies 5.6 meV per magnetic atom below the state that parallel spins led to. Relaxing this order promised next to no gain, so its structure is the one to which the parallel start relaxed. Some spins of a parallel start turned over by themselves, so there is no relaxed parallel state to compare with. The list leaves out the state without moments, which lies at +4.9. The atoms that count as magnetic here are half of the Ce."]}}